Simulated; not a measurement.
{"material": "amorphous Zr₀.₇La₀.₃O₁.₈₅ on monolayer MoS₂", "family": "amorphous insulators on monolayer channels", "design": {"channel": "MoS2", "host": "Zr", "guest": "La", "share": 0.3, "nitrogen": 0}, "what": "one periodic stack of amorphous Zr₀.₇La₀.₃O₁.₈₅ and monolayer MoS₂, with two interfaces", "formula": "La12Mo12Zr28H8O78S24", "method": "A stack is periodic, with one perfect trigonal prismatic sheet of 12 formula units between the two faces of a film of the insulator. The film was melted and quenched alone by the learned potential PET-MAD, with every mass set to 25 u, and four hydrogens on each face, which extra anions balance (two H₂O in an oxide). Restraints kept it within 21 Å, the anions apart, and each hydrogen on an anion near its face. That potential, with D3's dispersion, laid the sheet on the film and set the stack's height. Then r²SCAN+rVV10 relaxed its atoms for up to about eight steps at Γ, and r²SCAN at one other k-point lined up the sheet and the film's middle by the potentials at their atoms. The insulator's edges are medians over 6 cells of the glass alone, which PET-MAD quenched and r²SCAN relaxed. They are from PBE0 with 1/ε∞ of exact exchange, in one snapshot of PET-MAD's zero-point and 300 K vibrations. The sheet is cut from the 2H crystal, as r²SCAN+rVV10 relaxes that. Its edges are the free sheet's in HSE06, each moved as spin–orbit coupling moves r²SCAN's. The code is our DFT code, but for the crystal, the spin–orbit shifts and the glass's ε∞, which are VASP's.", "check_against_measurements": {"summary": "This method failed its check, against 20 barriers for holes by photoemission on MoS₂ and WS₂ of one or more layers. A change of insulator was 1.31 eV off (root mean square), where 0.5 was allowed and predicting no change gives 1.28. The values were 1.0 eV off, and the worst, one each of TiO₂ and ZnO, 2.5 eV. Three changes of channel on silica were 0.95 eV off, against 0.57. Six conduction edges by internal photoemission were from 0.4 eV too low to 1.4 eV too high. These figures are from before hydrogen was tethered to the anions in the melt. The channel's gap, which the barrier for electrons subtracts, is unchecked, as are the density, the permittivity and the bonds.", "properties": {}}, "caveats": ["The barriers rest on the dipoles of the film's faces, which the potential and the assumed amount of hydrogen set, and the standard errors leave that out. The potential feels no long-range field, and nothing keeps a film unpolarised. So a stack's barriers are for the film's middle, between faces whose own can differ by 2 eV. An insulator that is grown on a sheet may meet it quite differently, and its screening of the sheet's gap isn't included.", "A stack has a gap if r²SCAN gives it over 0.3 eV at its one k-point. The others are averaged in, and the mean is unsound if they are the majority.", "By our own rule, a cell is partly crystallised if its cations' strongest Bragg peak is over half a perfect crystal's. Glassy ones have 0.15 to 0.4 of it, and some lie between.", "The hybrid's gaps of these glasses can miss those of real films by about 2 eV either way. Silica's is 9.9 eV against a measured 8.9 (Afanas'ev and Stesmans, 2000).", "The quick quench leaves defects in some films, such as molecules of water, or silicon with under four anions."], "against_photoemission": "This very pair wasn't compared. In the check's ZrO₂ on monolayer MoS₂, the barrier for holes is 1.51 eV below one group's measured value. In the check's ZrO₂ on multilayer MoS₂, the barrier for holes is 0.23 eV above one group's measured value. Those two groups' measurements conflict by about 1.7 eV, once the calculated change with thickness is allowed for. This design may miss by another amount.", "this_stack": {"electron_barrier_ev": 2.316, "hole_barrier_ev": 1.324, "r2scan_gap_at_one_k_point_ev": 2.038}, "mean_of_all_stacks": {"electron_barrier_ev": 2.478, "hole_barrier_ev": 1.16, "percent_with_a_gap": 100.0}, "partly_crystallised": false, "strongest_bragg_peak_of_the_cations": 0.383, "closest_pair_across_without_hydrogen": {"atoms": "S–O", "angstrom": 2.83}, "hydrogens_on_no_anion": 0, "oxygens_with_two_or_more_hydrogens": 1, "quench_ps": 14.7, "structure_from_learned_potential": {"lattice_angstrom": [[11.0, 0.0, 0.0], [-5.5, 9.526, 0.0], [0.0, 0.0, 25.383]], "sites_fractional": [["Mo", 0.1594, 0.6665, 0.0502], ["S", 0.8257, 0.3338, 0.9898], ["S", 0.8278, 0.3351, 0.112], ["Mo", 0.3275, 0.0008, 0.0507], ["S", 0.9932, 0.6681, 0.9891], ["S", 0.9939, 0.6658, 0.1121], ["Mo", 0.1592, 0.1658, 0.0496], ["S", 0.8268, 0.8319, 0.9922], ["S", 0.8264, 0.8333, 0.1132], ["Mo", 0.3252, 0.5009, 0.0496], ["S", 0.991, 0.1653, 0.989], ["S", 0.9947, 0.1689, 0.1113], ["Mo", 0.4915, 0.8325, 0.0513], ["S", 0.1591, 0.5011, 0.9885], ["S", 0.1597, 0.5005, 0.1112], ["Mo", 0.4935, 0.3333, 0.0496], ["S", 0.1601, 0.9983, 0.9895], ["S", 0.1616, 0.0024, 0.1119], ["Mo", 0.6584, 0.6654, 0.0517], ["S", 0.3256, 0.3333, 0.988], ["S", 0.3251, 0.334, 0.1094], ["Mo", 0.8266, 0.0001, 0.0517], ["S", 0.4939, 0.6675, 0.9897], ["S", 0.4904, 0.6651, 0.1122], ["Mo", 0.6596, 0.1693, 0.0514], ["S", 0.3269, 0.8339, 0.9894], ["S", 0.3251, 0.8332, 0.112], ["Mo", 0.8268, 0.5006, 0.0507], ["S", 0.4935, 0.1661, 0.989], ["S", 0.4928, 0.1683, 0.1119], ["Mo", 0.9945, 0.8332, 0.0517], ["S", 0.661, 0.502, 0.9894], ["S", 0.6589, 0.4985, 0.112], ["Mo", 0.9934, 0.3348, 0.0501], ["S", 0.6592, 0.0026, 0.9921], ["S", 0.6592, 0.0012, 0.1125], ["O", 0.4863, 0.9237, 0.5166], ["O", 0.6748, 0.192, 0.4975], ["O", 0.8633, 0.2194, 0.5569], ["O", 0.0477, 0.038, 0.7693], ["O", 0.7658, 0.8575, 0.352], ["Zr", 0.8342, 0.8958, 0.6191], ["Zr", 0.7471, 0.0435, 0.3811], ["La", 0.9897, 0.3841, 0.4745], ["O", 0.3254, 0.3855, 0.3292], ["Zr", 0.4692, 0.9103, 0.5986], ["O", 0.1207, 0.1316, 0.2858], ["La", 0.0961, 0.1584, 0.8566], ["O", 0.6556, 0.8933, 0.4451], ["O", 0.337, 0.0371, 0.2903], ["O", 0.2437, 0.0492, 0.8596], ["Zr", 0.5742, 0.161, 0.6841], ["O", 0.9037, 0.4429, 0.4038], ["O", 0.6932, 0.8631, 0.8984], ["La", 0.712, 0.5197, 0.7927], ["O", 0.148, 0.4269, 0.6053], ["O", 0.8763, 0.1588, 0.8223], ["O", 0.6173, 0.633, 0.4932], ["O", 0.5551, 0.894, 0.3375], ["Zr", 0.7294, 0.7457, 0.4292], ["O", 0.6712, 0.126, 0.7443], ["O", 0.5854, 0.2849, 0.8231], ["O", 0.0291, 0.9108, 0.6405], ["O", 0.3089, 0.2575, 0.7955], ["Zr", 0.7263, 0.3032, 0.5705], ["O", 0.084, 0.4654, 0.319], ["O", 0.1839, 0.0304, 0.4889], ["O", 0.676, 0.1744, 0.3627], ["O", 0.6709, 0.9331, 0.5858], ["O", 0.1801, 0.3907, 0.839], ["Zr", 0.25, 0.5379, 0.6728], ["Zr", 0.3903, 0.1309, 0.8058], ["O", 0.4204, 0.329, 0.2245], ["O", 0.2666, 0.9126, 0.5876], ["O", 0.3951, 0.6549, 0.8283], ["Zr", 0.031, 0.2192, 0.5911], ["Zr", 0.4558, 0.421, 0.3948], ["La", 0.8175, 0.0003, 0.7485], ["O", 0.3481, 0.3141, 0.4604], ["Zr", 0.3661, 0.4628, 0.8001], ["O", 0.4257, 0.1894, 0.7149], ["O", 0.9403, 0.099, 0.6582], ["O", 0.2683, 0.5792, 0.5069], ["O", 0.4274, 0.5243, 0.6355], ["O", 0.2872, 0.6914, 0.7311], ["Zr", 0.3977, 0.947, 0.342], ["O", 0.0466, 0.8127, 0.3688], ["O", 0.6129, 0.3998, 0.5505], ["O", 0.5481, 0.1299, 0.5995], ["O", 0.5406, 0.5767, 0.7484], ["O", 0.1991, 0.7306, 0.8367], ["O", 0.8604, 0.5441, 0.3191], ["O", 0.1257, 0.335, 0.4127], ["Zr", 0.6155, 0.7394, 0.8373], ["O", 0.1224, 0.2776, 0.5158], ["La", 0.2021, 0.1816, 0.7042], ["Zr", 0.005, 0.9695, 0.3409], ["O", 0.8691, 0.4214, 0.8627], ["O", 0.1725, 0.1194, 0.3824], ["O", 0.0052, 0.7824, 0.5345], ["O", 0.8848, 0.4892, 0.5374], ["Zr", 0.1159, 0.3112, 0.3356], ["Zr", 0.7131, 0.0319, 0.5112], ["O", 0.928, 0.1222, 0.3439], ["O", 0.5438, 0.6356, 0.2577], ["La", 0.3603, 0.4524, 0.5432], ["O", 0.9268, 0.7974, 0.2768], ["Zr", 0.0584, 0.8284, 0.4514], ["Zr", 0.3354, 0.2183, 0.2882], ["Zr", 0.7143, 0.378, 0.3649], ["O", 0.7443, 0.6856, 0.5988], ["Zr", 0.1317, 0.9836, 0.5711], ["La", 0.1946, 0.8305, 0.6856], ["O", 0.7675, 0.3193, 0.6491], ["O", 0.7944, 0.7629, 0.8066], ["O", 0.4498, 0.619, 0.3941], ["O", 0.5051, 0.021, 0.8424], ["Zr", 0.7362, 0.2243, 0.8147], ["Zr", 0.9046, 0.4997, 0.6926], ["O", 0.7141, 0.8149, 0.6841], ["O", 0.5397, 0.5258, 0.8481], ["O", 0.2086, 0.1871, 0.6012], ["O", 0.0541, 0.447, 0.7061], ["Zr", 0.0994, 0.1525, 0.4522], ["O", 0.2625, 0.7478, 0.3493], ["Zr", 0.0422, 0.6051, 0.3565], ["O", 0.8721, 0.1382, 0.4512], ["O", 0.8514, 0.6697, 0.4549], ["La", 0.3766, 0.7526, 0.4448], ["O", 0.7156, 0.5101, 0.6965], ["Zr", 0.3844, 0.8177, 0.7944], ["O", 0.6044, 0.3695, 0.4295], ["Zr", 0.565, 0.7102, 0.3282], ["O", 0.9416, 0.9358, 0.4297], ["O", 0.5078, 0.3112, 0.3372], ["O", 0.3219, 0.7135, 0.6198], ["O", 0.1244, 0.6864, 0.4488], ["O", 0.2888, 0.9395, 0.7678], ["O", 0.0312, 0.6345, 0.6383], ["O", 0.5974, 0.8702, 0.7863], ["La", 0.455, 0.1647, 0.4779], ["Zr", 0.6097, 0.6044, 0.6744], ["La", 0.0595, 0.8387, 0.8232], ["O", 0.9448, 0.0102, 0.5526], ["O", 0.3863, 0.9837, 0.4169], ["O", 0.8335, 0.3923, 0.7669], ["La", 0.0778, 0.5079, 0.8021], ["O", 0.2659, 0.4072, 0.7252], ["Zr", 0.7686, 0.5987, 0.5313], ["O", 0.6503, 0.594, 0.3705], ["O", 0.9978, 0.67, 0.7468], ["O", 0.4598, 0.9539, 0.6764], ["La", 0.1314, 0.6565, 0.5585], ["O", 0.9732, 0.929, 0.8902], ["H", 0.3974, 0.3179, 0.1876], ["H", 0.5028, 0.5439, 0.241], ["H", 0.8906, 0.6989, 0.2901], ["H", 0.8879, 0.7928, 0.2424], ["H", 0.4786, 0.0129, 0.8791], ["H", 0.8734, 0.8936, 0.8946], ["H", 0.8725, 0.4189, 0.9006], ["H", 0.685, 0.9302, 0.9201]]}, "structure_after_r2scan": {"lattice_angstrom": [[11.0, 0.0, 0.0], [-5.5, 9.526, 0.0], [0.0, 0.0, 25.383]], "sites_fractional": [["Mo", 0.1542, 0.6721, 0.0541], ["S", 0.8204, 0.3391, 0.9933], ["S", 0.8225, 0.34, 0.1161], ["Mo", 0.3215, 0.0059, 0.0547], ["S", 0.9875, 0.6733, 0.9928], ["S", 0.9883, 0.6716, 0.1163], ["Mo", 0.1537, 0.1706, 0.0534], ["S", 0.822, 0.8376, 0.9949], ["S", 0.8208, 0.8386, 0.117], ["Mo", 0.3205, 0.5062, 0.0534], ["S", 0.9864, 0.1706, 0.9921], ["S", 0.9888, 0.1726, 0.1155], ["Mo", 0.4872, 0.8381, 0.0546], ["S", 0.1536, 0.506, 0.9919], ["S", 0.1545, 0.5054, 0.1154], ["Mo", 0.488, 0.3388, 0.0536], ["S", 0.1547, 0.0034, 0.993], ["S", 0.1556, 0.0071, 0.1164], ["Mo", 0.6537, 0.6717, 0.055], ["S", 0.3208, 0.3385, 0.9917], ["S", 0.3194, 0.3387, 0.1136], ["Mo", 0.8211, 0.005, 0.0549], ["S", 0.4883, 0.6727, 0.9926], ["S", 0.4858, 0.6708, 0.116], ["Mo", 0.6542, 0.1732, 0.0551], ["S", 0.3215, 0.8393, 0.9928], ["S", 0.3206, 0.8382, 0.1159], ["Mo", 0.8211, 0.5062, 0.0546], ["S", 0.488, 0.1716, 0.9926], ["S", 0.4875, 0.1733, 0.1161], ["Mo", 0.9887, 0.8391, 0.0554], ["S", 0.6552, 0.5068, 0.9926], ["S", 0.6535, 0.5044, 0.116], ["Mo", 0.9881, 0.3389, 0.0539], ["S", 0.6541, 0.0075, 0.9944], ["S", 0.6539, 0.0053, 0.1164], ["O", 0.4886, 0.923, 0.5147], ["O", 0.6794, 0.1919, 0.4954], ["O", 0.8636, 0.2155, 0.5556], ["O", 0.0497, 0.0386, 0.7666], ["O", 0.7669, 0.8558, 0.35], ["Zr", 0.8321, 0.8888, 0.6168], ["Zr", 0.7497, 0.0428, 0.379], ["La", 0.9916, 0.3812, 0.4729], ["O", 0.3308, 0.3891, 0.3288], ["Zr", 0.4706, 0.9077, 0.5971], ["O", 0.1255, 0.1337, 0.2838], ["La", 0.092, 0.1565, 0.8525], ["O", 0.6573, 0.8924, 0.4431], ["O", 0.3393, 0.0371, 0.288], ["O", 0.2467, 0.0509, 0.8586], ["Zr", 0.5722, 0.1605, 0.6817], ["O", 0.9046, 0.4391, 0.402], ["O", 0.6835, 0.8558, 0.9038], ["La", 0.7197, 0.5232, 0.7924], ["O", 0.1471, 0.4192, 0.6057], ["O", 0.8766, 0.1571, 0.8205], ["O", 0.6146, 0.6279, 0.4909], ["O", 0.5578, 0.8919, 0.3355], ["Zr", 0.7268, 0.7417, 0.427], ["O", 0.6664, 0.1229, 0.7426], ["O", 0.586, 0.2855, 0.8205], ["O", 0.0274, 0.9023, 0.638], ["O", 0.3101, 0.2587, 0.7937], ["Zr", 0.7288, 0.3008, 0.569], ["O", 0.0887, 0.4665, 0.3183], ["O", 0.1849, 0.0262, 0.4872], ["O", 0.6777, 0.1734, 0.3609], ["O", 0.6716, 0.9285, 0.5834], ["O", 0.1862, 0.3908, 0.8421], ["Zr", 0.2464, 0.5394, 0.6722], ["Zr", 0.3905, 0.132, 0.8037], ["O", 0.4353, 0.3381, 0.2263], ["O", 0.2661, 0.9073, 0.5861], ["O", 0.3973, 0.6552, 0.8268], ["Zr", 0.0298, 0.213, 0.5896], ["Zr", 0.4578, 0.4198, 0.3955], ["La", 0.8174, 0.996, 0.7456], ["O", 0.3482, 0.3102, 0.4602], ["Zr", 0.372, 0.4646, 0.8017], ["O", 0.4172, 0.1806, 0.7123], ["O", 0.9393, 0.0928, 0.6561], ["O", 0.2646, 0.5749, 0.5048], ["O", 0.4226, 0.5129, 0.6377], ["O", 0.2856, 0.6944, 0.7295], ["Zr", 0.403, 0.9488, 0.3398], ["O", 0.0503, 0.8142, 0.3664], ["O", 0.613, 0.3948, 0.5484], ["O", 0.5485, 0.1287, 0.5976], ["O", 0.5478, 0.5763, 0.7494], ["O", 0.2019, 0.7299, 0.8364], ["O", 0.8643, 0.5448, 0.3185], ["O", 0.1274, 0.3323, 0.411], ["Zr", 0.6193, 0.7414, 0.8382], ["O", 0.1226, 0.2742, 0.5144], ["La", 0.2061, 0.193, 0.7027], ["Zr", 0.0064, 0.9675, 0.3388], ["O", 0.868, 0.4192, 0.8614], ["O", 0.1753, 0.1209, 0.3798], ["O", 0.005, 0.779, 0.5322], ["O", 0.8863, 0.4881, 0.5368], ["Zr", 0.1192, 0.3112, 0.3339], ["Zr", 0.7145, 0.0297, 0.5093], ["O", 0.9307, 0.1216, 0.3419], ["O", 0.5602, 0.6382, 0.2547], ["La", 0.3589, 0.4507, 0.5438], ["O", 0.9282, 0.7953, 0.2745], ["Zr", 0.0572, 0.8256, 0.4497], ["Zr", 0.339, 0.2182, 0.2882], ["Zr", 0.7174, 0.3797, 0.3641], ["O", 0.7419, 0.6783, 0.597], ["Zr", 0.1319, 0.9793, 0.5696], ["La", 0.193, 0.8354, 0.6854], ["O", 0.7684, 0.3172, 0.6478], ["O", 0.7996, 0.7683, 0.8083], ["O", 0.4595, 0.6225, 0.3941], ["O", 0.507, 0.0216, 0.8413], ["Zr", 0.7341, 0.2206, 0.8125], ["Zr", 0.9055, 0.4949, 0.6927], ["O", 0.7139, 0.8089, 0.6822], ["O", 0.5461, 0.5305, 0.8497], ["O", 0.2085, 0.182, 0.5995], ["O", 0.0518, 0.4384, 0.7076], ["Zr", 0.1018, 0.1509, 0.4503], ["O", 0.2674, 0.7497, 0.3473], ["Zr", 0.047, 0.6062, 0.3562], ["O", 0.876, 0.1353, 0.4493], ["O", 0.8504, 0.6677, 0.4525], ["La", 0.3785, 0.7518, 0.4431], ["O", 0.7143, 0.5023, 0.6961], ["Zr", 0.3856, 0.8178, 0.7931], ["O", 0.6092, 0.3737, 0.4295], ["Zr", 0.5672, 0.7076, 0.3257], ["O", 0.9446, 0.9341, 0.427], ["O", 0.5045, 0.3025, 0.3398], ["O", 0.3315, 0.7088, 0.6162], ["O", 0.1227, 0.6826, 0.444], ["O", 0.2894, 0.9378, 0.7679], ["O", 0.0479, 0.628, 0.6409], ["O", 0.6006, 0.8713, 0.7874], ["La", 0.4576, 0.1616, 0.4766], ["Zr", 0.6083, 0.5973, 0.6743], ["La", 0.0634, 0.838, 0.8232], ["O", 0.9451, 0.0053, 0.5512], ["O", 0.3891, 0.9821, 0.415], ["O", 0.8351, 0.3888, 0.7656], ["La", 0.0808, 0.5038, 0.8021], ["O", 0.2684, 0.4177, 0.7283], ["Zr", 0.7664, 0.5932, 0.5288], ["O", 0.6525, 0.5906, 0.368], ["O", 0.9929, 0.6663, 0.7474], ["O", 0.4598, 0.9527, 0.6745], ["La", 0.1338, 0.6553, 0.5577], ["O", 0.9775, 0.93, 0.8935], ["H", 0.4053, 0.3281, 0.1901], ["H", 0.5186, 0.5432, 0.2405], ["H", 0.8956, 0.6986, 0.2893], ["H", 0.8666, 0.7843, 0.2455], ["H", 0.476, 0.0142, 0.8774], ["H", 0.8772, 0.8931, 0.8972], ["H", 0.8692, 0.4163, 0.8994], ["H", 0.6848, 0.9417, 0.912]]}, "definitions": "The barrier for holes is the channel's valence edge less the insulator's, and that for electrons is the insulator's conduction edge less the channel's. By our own rule, the glass's valence edge passes over one filled level for every 20 anions, which in oxides usually puts it 0.2 to 0.7 eV under the highest, and with nitrogen can put it further. Its conduction edge passes over up to as many empty levels that are spread over fewer than ten atoms.", "run_times": ["r²SCAN and HSE06 on the channel in our DFT code, 2 runs (3 to 12 atoms): 8 to 30 s each on 16 vCPUs (AMD EPYC, Intel Xeon).", "melt, quench and vibrations of the glass with PET-MAD, 6 runs (97 atoms): 1,274 to 2,112 s each on 4 vCPUs (AMD EPYC, Intel Xeon).", "r²SCAN relaxation of the glass in our DFT code, 6 runs (97 atoms): 145 to 419 s each on 16 vCPUs (AMD EPYC).", "levels of the glass in our DFT code, once with HSE06 and twice with dielectric-dependent PBE0, 6 runs (97 atoms): 240 to 477 s each on 16 vCPUs (AMD EPYC, Intel Xeon).", "melt and quench of the film with PET-MAD, 16 runs (126 atoms): 1,556 to 3,026 s each on 4 vCPUs (AMD EPYC).", "relaxation of the sheet on the film with PET-MAD and D3, 16 runs (162 atoms): 496 to 998 s each on 4 vCPUs (AMD EPYC).", "r²SCAN+rVV10 relaxation of the stack in our DFT code, 16 runs (162 atoms): 68 to 155 s each on 16 vCPUs (AMD EPYC, Intel Xeon)."]}